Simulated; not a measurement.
{"formula": "Cs2GeW3O12", "space_group": "C2", "property": "refractive index and optical absorption", "method": {"name": "r²SCAN by independent particles, moved to HSE06's gap, without excitons, local fields, phonons or spin–orbit coupling", "program": "dft", "known_error": "In our tests on 54 crystals with direct gaps over 1.2 eV, it missed the refractive index measured below the gap by 3% on average, while Abbe numbers were about a quarter too high, and absorption near the edge was often only half the measured."}, "notes": ["If p, d or f levels of W form a band edge, spin–orbit coupling mixes them, which can brighten a weak or forbidden transition, though not one that parity forbids, and can shrink the spread between polarisations.", "The onsets share the error of HSE06's gap. In our tests on 35 oxides of early transition metals to which it gave over 4 eV, HSE06's gap was always wider than the measured one, mostly an edge of absorption, by 1.0 eV on average.", "Coordinates of k are in the reciprocal axes of the conventional cell.", "The remaining notes are on the crystal's structure and ground state.", "In a wide-gap oxide of Ti, V, Nb, Ta, Mo or W, the gap in r²SCAN is typically 0 to 15% below the measured edge of absorption, by our tests."], "structure": {"cell": {"a": 12.093, "b": 7.357, "c": 7.081, "beta": 122.8}, "sites": [["Cs", "4c", 0.1296, 0, 0.373], ["Ge", "2a", 0, 0.4742, 0], ["W", "2b", 0, 0.5122, 0.5], ["W", "4c", 0.2481, 0.2563, 0.9802], ["O", "4c", 0.0576, 0.4766, 0.3058], ["O", "4c", 0.1235, 0.6564, 0.0571], ["O", "4c", 0.1246, 0.2939, 0.0572], ["O", "4c", 0.1284, 0.6721, 0.6848], ["O", "4c", 0.1318, 0.3014, 0.6831], ["O", "4c", 0.1837, 0.9833, 0.9449]], "relaxed_in": "r²SCAN", "starting_structure": "a guess, made by putting other elements into another crystal's structure, and relaxing or resizing it with learned potentials"}, "values": {"refractive_index_at_long_wavelengths": 2.08, "electronic_permittivity": 4.33, "refractive_index_at_589_nm": 2.15, "refractive_index_at_589_nm_by_polarisation": {"along b": 2.1, "at 50° from c": 2.15, "at 17° from a": 2.19}, "birefringence_at_long_wavelengths": 0.079, "birefringence_at_589_nm": 0.088, "abbe_number": 23, "onset_of_direct_absorption_at_1_per_μm_eV": 4.36, "onset_above_band_gap_eV": 0.21, "onset_of_direct_absorption_at_10_per_μm_eV": 4.89, "direct_absorption_at_589_nm_per_μm": 0, "efficiency_of_an_ideal_solar_cell_0.5_μm_thick_by_direct_absorption_percent": 0.0}, "ground_state": {"method": "r²SCAN", "program": "dft", "energy_above_hull_meV_per_atom": 0, "magnetic_order": "none"}, "notes_on_the_results": {"notes": ["Every transition is moved up by 1.00 eV, which makes the least direct gap 4.21 eV, as in HSE06. The band gap in HSE06 is 4.15 eV, and without phonons nothing is absorbed between the two.", "The transition across r²SCAN's least direct gap, at the zone-boundary point k = (1, 0, 0), is forbidden or nearly so: its Kane energy 2|p|²/m is under 0.01 eV. The first transition at that point whose mean Kane energy is 1 eV or more lies 0.71 eV higher.", "Some polarisation reaches 1 per μm at 4.33 eV, and at 4.42 eV all of them do, a spread of 0.10 eV. The first polarisation lies nearly perpendicular to the ab plane and the last at 20° from a, 75° apart.", "Up to 11 eV, the mean ε₂, smoothed by 0.1 eV, has a peak of 10 at 6.0 eV."]}, "run_times": {"this_property": ["HSE06 single point with band energies (18 atoms, 3×3×3 k-mesh, bands at 5 k-points): 47 s on 16 vCPUs (Intel Xeon).", "r²SCAN single point with independent-particle optics (18 atoms, 4×4×4 k-mesh, 144 bands, k·p interpolation between the k-points): 62 s on 4 vCPUs (Intel Xeon).", "r²SCAN single point with independent-particle optics (18 atoms, 4×4×4 k-mesh, 1 k-point for the optics, 45 empty bands): 35 s on 4 vCPUs (Intel Xeon).", "Together these used 19 vCPU-minutes."]}}